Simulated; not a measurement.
{"formula": "Na4Mn2O5", "space_group": "Fddd", "property": "band gap", "method": {"name": "HSE06, without phonons or spin–orbit coupling", "program": "dft", "known_error": "In our tests on 44 magnetic insulators of 3d metals, HSE06 missed the measured gap, mostly an edge of absorption, by 0.7 eV on average, and was usually too wide."}, "notes": ["HSE06's band edges were sought on its k-mesh, at points where the ground state's bands lie at or near their edges, and where its own levels pointed to a narrower gap. So a place that symmetry doesn't fix is usually taken from those bands, and is only rough.", "Excitations within a partly filled d shell can absorb light far below this gap.", "Coordinates of k are in the reciprocal axes of the conventional cell.", "The remaining notes are on the crystal's structure and ground state.", "r²SCAN+U can choose the wrong magnetic order, or give one to a crystal that really has none."], "structure": {"origin_choice": 2, "cell": {"a": 5.738, "b": 9.353, "c": 19.584}, "sites": [["Na", "32h", 0.1214, 0.3746, 0.4651], ["Mn", "16f", 0.125, 0.3462, 0.125], ["O", "8a", 0.125, 0.125, 0.125], ["O", "16g", 0.125, 0.125, 0.3096], ["O", "16g", 0.125, 0.125, 0.4414]], "relaxed_in": "r²SCAN+U (U = 1.7 eV on Mn)", "starting_structure": "a measured one from the Crystallography Open Database"}, "values": {"band_gap_eV": 3.58, "gap_type": "indirect, but nearly direct", "valence_top_at": "zone-boundary point k = (0.5, 0.5, 0.5)", "conduction_bottom_at": "near k = (0.52, 0.04, 0.05)", "least_direct_gap_eV": 3.6, "least_direct_gap_at": "near k = (0.51, 0.42, 0.08)", "sizes_of_the_largest_moments_within_atomic_spheres_μB": {"Mn": 3.26}}, "ground_state": {"method": "r²SCAN+U", "program": "dft", "energy_above_hull_meV_per_atom": 0, "band_gap_eV": 2.2, "magnetic_order": "antiferromagnetic"}, "run_times": {"this_property": ["HSE06 single point with band energies (22 atoms, 32 k-points, bands at 3 k-points, spin-polarised): 87 s on 16 vCPUs (AMD EPYC)."]}}